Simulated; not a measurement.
{"formula": "La2CrIr3As4", "space_group": "P-4m2", "property": "plasma frequency and Fermi velocity", "method": {"name": "r²SCAN", "program": "The DFT code and BoltzTraP2 26.3.1", "known_error": "In our tests on 28 metals, its plasma frequencies missed the measured ones by 13% in the median and were mostly too high, most of all in the magnets Fe and FeSn, at 1.7 and 2.6 times the measured."}, "notes": ["BoltzTraP2 interpolated the bands from 952 irreducible k-points. The sums over the Fermi surface are at 300 K, without spin–orbit coupling. The plasma frequency is Drude's, unscreened. All electrons are taken to have one mean free path λ, which isn't calculated. Correlations that make electrons heavier are left out.", "These are the figures of the magnetic order that is given, and can change much with that order.", "The remaining notes are on the crystal's structure and ground state.", "r²SCAN puts the magnetic metals Cr, Fe and Co too low in energy beside many of their compounds, so one that has been made can seem unstable, most of all where that element is among its competing phases.", "r²SCAN can give a metal moments that are too large, or that the real one lacks, and can choose the wrong order."], "structure": {"cell": {"a": 4.339, "c": 10.087}, "sites": [["La", "2g", 0, 0.5, 0.2588], ["Cr", "1a", 0, 0, 0], ["Ir", "1b", 0.5, 0.5, 0], ["Ir", "2g", 0, 0.5, 0.6137], ["As", "1c", 0.5, 0.5, 0.5], ["As", "1d", 0, 0, 0.5], ["As", "2g", 0, 0.5, 0.862]], "relaxed_in": "r²SCAN", "starting_structure": "a calculated one from the Alexandria database"}, "values": {"plasma_frequency_eV": 2.89, "rms_fermi_velocity_1e5_m_per_s": 3.77, "resistivity_times_mean_free_path_1e-16_ohm_m2": 25.1, "lowest_plasma_frequency_eV": 1.14, "highest_plasma_frequency_eV": 3.44, "resistivity_times_mean_free_path_along_best_axis_1e-16_ohm_m2": 18.0, "resistivity_times_mean_free_path_along_worst_axis_1e-16_ohm_m2": 119}, "ground_state": {"method": "r²SCAN", "program": "dft", "energy_above_hull_meV_per_atom": 82, "magnetic_order": "antiferromagnetic"}, "notes_on_the_results": {"notes": ["The plasma frequency is 3.44 eV in the ab plane and 1.14 along c, with a root mean square of 2.89. On their own k-mesh, these sums have 0.43 states per eV and atom at the Fermi level.", "The resistivity times λ is 18.0 × 10⁻¹⁶ Ω m² in the ab plane and 119 along c, with a harmonic mean of 25.1."]}, "run_times": {"this_property": ["r²SCAN single point with band energies, 11 runs (20 atoms, 256 k-points, spin-polarised): from 1.7 min (bands at 40 k-points) to 7.0 min (bands at 317 k-points) on 16 vCPUs, summing to 37 min.", "BoltzTraP2, band interpolation and Boltzmann transport, 5 runs (20 atoms, 20 bands): from 4 s (77 irreducible k-points) to 13 s (952 irreducible k-points) on 4 vCPUs (Intel Xeon), summing to 36 s.", "Together these used 10 vCPU-hours."]}}